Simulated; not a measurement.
{"formula": "Pb4Zr3TiO12", "space_group": "I4mm", "property": "band gap", "method": {"name": "HSE06, without phonons or spin–orbit coupling, but for the values that name the coupling", "program": "dft", "known_error": "In our tests on 25 oxides of early transition metals to which it gave 2 to 4 eV, HSE06 missed the measured gap, mostly an edge of absorption, by 0.4 eV on average, and was usually too wide."}, "notes": ["Whether the gap is direct is left open, since the calculated cell is nearly 4 copies of a smaller one, whose bands it folds together.", "The change that spin–orbit coupling makes to the gap is from HSE06 made self-consistent with it."], "values": {"band_gap_eV": 3.28, "gap_type": null, "least_direct_gap_eV": null, "band_gap_with_spin_orbit_eV": 3.01}, "structure": {"cell": {"a": 8.148, "c": 8.56}, "sites": [["Pb", "8c", 0.2385, 0.2385, 0], ["Zr", "2a", 0, 0, 0.2901], ["Zr", "4b", 0, 0.5, 0.2836], ["Ti", "2a", 0, 0, 0.774], ["O", "2a", 0, 0, 0.0598], ["O", "2a", 0, 0, 0.57], ["O", "4b", 0, 0.5, 0.0535], ["O", "8d", 0.2405, 0, 0.8204], ["O", "8d", 0.2511, 0, 0.3276]], "relaxed_in": "r²SCAN", "starting_structure": "an ordered model of a disordered alloy, made by putting other elements into a structure from the Materials Project or the Crystallography Open Database and relaxing it with the learned potential PET-OMat"}, "ground_state": {"method": "r²SCAN", "program": "dft", "energy_above_hull_meV_per_atom": 40, "band_gap_eV": 2.71, "band_gap_with_spin_orbit_eV": 2.44, "magnetic_order": "none"}, "notes_on_the_results": {"notes": ["The remaining notes are on the crystal's structure and ground state.", "Another structure of this formula, one from the Materials Project in space group Pm, lies 9 meV per atom below the crystal."]}, "run_times": {"this_property": ["HSE06 single point with band energies, 2 runs (20 atoms, bands at 1 k-point): 26 s (32 k-points) and 26 s (16 k-points) on 16 vCPUs (AMD EPYC).", "HSE06+SOC single point with band energies (20 atoms, 16 k-points, bands at 1 k-point): 2.0 min on 32 vCPUs (AMD EPYC).", "Together these used 79 vCPU-minutes."]}}